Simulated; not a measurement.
{"formula": "BiAlCl6", "space_group": "P2_1/c", "property": "relaxed structure and formation energy", "method": {"name": "r²SCAN+rVV10", "program": "dft", "known_error": "On layered crystals in our tests, it missed measured formation enthalpies by 0.08 eV per atom and volumes by 1.9% on average. Its competing phases and elements may have used any of our builds. Put on one zero, their energies agreed within 0.13 meV per atom in nine of ten, but about one magnetic run in fifty ended in another state."}, "notes": ["A learned potential took the relaxation's first steps, and DFT finished it. No distortion of lower symmetry was looked for, except any that an order of spins or orbitals brings, so the crystal may be unstable against one.", "The values with spin–orbit coupling rest on a further run, with no atom moved. All the others leave it out. In our tests on four compounds of Pb, formation energies lay 0.12 eV per atom below measured enthalpies on average without the coupling, and 0.03 below with it.", "The hull is built from a list of measured and predicted phases of these elements, in the same method. Most of those were relaxed by a learned potential and then loosely by DFT, which in a few left the potential's cell as it was.", "Without spin–orbit coupling, which lowers free atoms of Tl, Pb, Bi and Po, the cohesive energy is too high.", "A label such as Cl1 counts that element's sites, in the structure's order.", "The formation energy is relative to rhombohedral Bi, fcc Al and Cl₂ molecules.", "Without spin–orbit coupling, the gap in r²SCAN+rVV10 of a compound of Pb, Bi or Po can be far wider than the real one, as it is in PbTe and Bi₂Te₃.", "With spin–orbit coupling a gap in r²SCAN+rVV10 is usually too narrow, so it needn't be nearer the real one than the gap without."], "values": {"formation_energy_eV_per_atom": -1.531, "energy_above_hull_meV_per_atom": 12, "cohesive_energy_eV_per_atom": 3.3, "band_gap_eV": 4.26, "gap_is_direct": true, "least_direct_gap_eV": 4.26, "density_g_per_cm3": 3.28, "volume_Å3_per_atom": 28.4, "magnetic_order": "none", "formation_energy_with_spin_orbit_eV_per_atom": -1.481, "band_gap_with_spin_orbit_eV": 3.47, "least_direct_gap_with_spin_orbit_eV": 3.51, "dimensions_of_bonding": 2, "is_polar": false, "nearest_neighbours_Å": {"Al–Cl": 2.15, "Bi–Cl": 2.43}, "neighbours": {"Bi": "8 Cl at 2.43 to 3.39 Å", "Al": "4 Cl at 2.15 Å [AlCl₄ tetrahedron, angles 103 to 115°]", "Cl1": "1 Bi at 2.43 Å", "Cl2": "2 Bi at 2.69 Å (102° apart)", "Cl3, Cl4 and Cl5": "1 Al at 2.15 Å and 1 Bi at 3.01 to 3.06 Å (Al–Cl–Bi 92 to 100°)", "Cl6": "1 Al at 2.15 Å and 2 Bi at 3.29 and 3.39 Å"}, "shortest_distances_of_other_pairs_Å": {"Bi–Al": 3.81}, "lowest_mixture_of_other_formulas": [{"formula": "AlCl3", "space_group": "C2/m", "share_of_atoms": 0.5, "formation_energy_eV_per_atom": -1.856, "structure_is_from": "the Materials Project"}, {"formula": "BiCl3", "space_group": "Cmc2_1", "share_of_atoms": 0.5, "formation_energy_eV_per_atom": -1.23, "structure_is_from": "our own calculations"}], "energy_above_that_mixture_meV_per_atom": 12}, "measured": ["Measured at an unlisted temperature: a = 7.732 Å, b = 11.957 Å, c = 10.353 Å and β = 95.09° (Zeitschrift für Kristallographie 220, 147, 2005; COD 8103895). The relaxed volume is 4.7% smaller. In the measured cell, the relaxed fractional coordinates put every atom within 0.16 Å of its measured place.", "Measured: volume 29.79 Å³/atom (diffraction)."], "structure": {"cell": {"a": 7.638, "b": 11.821, "c": 10.083, "beta": 93.3}, "sites": [["Bi", "4e", 0.1896, 0.0375, 0.1518], ["Al", "4e", 0.5014, 0.2296, 0.7769], ["Cl", "4e", 0.0171, 0.571, 0.178], ["Cl", "4e", 0.009, 0.6379, 0.5432], ["Cl", "4e", 0.2539, 0.2109, 0.6665], ["Cl", "4e", 0.2814, 0.6632, 0.8261], ["Cl", "4e", 0.4799, 0.5938, 0.1752], ["Cl", "4e", 0.506, 0.1304, 0.9555]], "relaxed_in": "r²SCAN+rVV10", "before_relaxation": {"source": "a measured one from the Crystallography Open Database", "space_group": "P2_1/c", "cell": {"a": 7.732, "b": 11.957, "c": 10.353, "beta": 95.09}, "sites": [["Bi", "4e", 0.1893, 0.037, 0.1484], ["Al", "4e", 0.4963, 0.227, 0.7787], ["Cl", "4e", 0.0102, 0.5675, 0.1914], ["Cl", "4e", 0.0128, 0.6357, 0.541], ["Cl", "4e", 0.2525, 0.2135, 0.6649], ["Cl", "4e", 0.2924, 0.6609, 0.8186], ["Cl", "4e", 0.4761, 0.5995, 0.177], ["Cl", "4e", 0.4978, 0.1292, 0.9506]]}}, "notes_on_the_results": {"notes": ["Through its 8 Cl, Bi shares edges with 2 Bi and 2 Al, and a corner with 1 Al. Through its 4 Cl, Al shares edges with 2 Bi, and a corner with 1 Bi.", "The strongest bonds, judged by their lengths, form layers, and the shortest contact between those is Cl–Cl at 3.21 Å.", "Another structure of this formula, one built by analogy in space group P-1, lies 2 meV per atom below the crystal, which counts as a tie, and its volume is about 3% smaller.", "The relaxed crystal is itself among the listed phases, one from the Materials Project, and the Materials Project or the COD lists a sample in its space group.", "No moments survive from a start with parallel spins.", "The band gap is direct, at Γ. The valence bands are as high at a point near k = (0.33, 0, 0.33), to within 0.01 eV. Here k is in the reciprocal axes of the conventional cell."]}, "run_times": {"relaxation_and_ground_state": ["The learned potential PET-MAD, first guess at the structure, which DFT may not use (32 atoms): 13 s on 4 vCPUs (AMD EPYC).", "r²SCAN+rVV10 single point (32 atoms, 12 k-points, spin-polarised): 18 s on 16 vCPUs (AMD EPYC).", "r²SCAN+rVV10 single point (32 atoms, 8 k-points): 24 s on 4 vCPUs (AMD EPYC).", "r²SCAN+rVV10 relaxation, 3 runs (32 atoms): from 13 s (12 k-points, 2 steps) to 33 s (12 k-points, 11 steps) on 16 vCPUs (AMD EPYC), summing to 68 s.", "r²SCAN+rVV10 single point with band energies, 2 runs (32 atoms, 12 k-points): 18 s (bands at 22 k-points) and 31 s (bands at 53 k-points) on 16 vCPUs (AMD EPYC).", "r²SCAN+rVV10+SOC single point with band energies, 2 runs (32 atoms, 8 k-points): 39 s (with a search for the band edges over many further k-points) and 40 s (bands at 15 k-points) on 16 vCPUs (AMD EPYC).", "Together these used 60 vCPU-minutes."]}}